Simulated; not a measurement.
{"formula": "C10H8ClN3O2Zn", "space_group": "P-1", "property": "electric field gradients and quadrupole couplings", "method": {"name": "r²SCAN+rVV10", "program": "dft", "known_error": "In our tests on 74 crystals, 83 quadrupole couplings of various elements lay typically 10% from the measured ones, and within 25% four times in five, though small ones can be far off."}, "notes": ["The gradients are for atoms at rest. Vzz is the tensor's principal value of largest size. A coupling is the size of eQVzz/h, for the isotope's tabulated quadrupole moment Q (Stone, IAEA, INDC(NDS)-0833, 2021). A site's number counts its element's sites in the structure's order.", "Our tests had no ²H, and no ¹⁴N in a molecule. Where water or a CH₃, NH₃ or NH₄ group turns, a measured coupling is an average, and can be far smaller.", "The remaining notes are on the crystal's structure and ground state.", "In a crystal of molecules, the gap in r²SCAN+rVV10 was typically 35 to 45% narrower than by G₀W₀ in our tests."], "caution": "Some of these results are doubtful; see the notes after them.", "structure": {"cell": {"a": 7.616, "b": 7.869, "c": 9.241, "alpha": 93.67, "beta": 107.18, "gamma": 100.36}, "sites": [["Zn", "2i", 0.1665, 0.0962, 0.1826], ["C", "2i", 0.1108, 0.7228, 0.9464], ["C", "2i", 0.1431, 0.295, 0.4815], ["C", "2i", 0.1665, 0.3216, 0.6366], ["C", "2i", 0.227, 0.1959, 0.727], ["C", "2i", 0.24, 0.0331, 0.5043], ["C", "2i", 0.2647, 0.0494, 0.6603], ["C", "2i", 0.2755, 0.885, 0.4238], ["C", "2i", 0.2862, 0.6987, 0.0687], ["C", "2i", 0.3335, 0.7329, 0.4708], ["C", "2i", 0.3387, 0.6426, 0.3394], ["O", "2i", 0.0228, 0.6038, 0.8441], ["O", "2i", 0.0727, 0.8759, 0.9568], ["N", "2i", 0.1791, 0.1544, 0.4161], ["N", "2i", 0.2477, 0.8859, 0.2738], ["N", "2i", 0.2855, 0.7376, 0.224], ["H", "2i", 0.0927, 0.3862, 0.4044], ["H", "2i", 0.135, 0.4365, 0.6861], ["H", "2i", 0.2449, 0.2119, 0.8484], ["H", "2i", 0.3024, 0.5646, 0.0557], ["H", "2i", 0.3132, 0.9487, 0.727], ["H", "2i", 0.3694, 0.6955, 0.5844], ["H", "2i", 0.3738, 0.5187, 0.317], ["H", "2i", 0.4068, 0.7845, 0.0521], ["Cl", "2i", 0.413, 0.2654, 0.1413]], "relaxed_in": "r²SCAN+rVV10", "starting_structure": "a measured one from the Crystallography Open Database"}, "values": {"sites": {"Zn": {"Vzz_1e21_V_per_m2": -4.99, "asymmetry": 0.83, "isotope": "67Zn", "quadrupole_coupling_size_MHz": 14.7, "highest_NQR_line_MHz": 4.01}, "C1": {"Vzz_1e21_V_per_m2": 3.59, "asymmetry": 0.46}, "C2": {"Vzz_1e21_V_per_m2": 3.33, "asymmetry": 0.87}, "C3": {"Vzz_1e21_V_per_m2": 3.18, "asymmetry": 0.08}, "C4": {"Vzz_1e21_V_per_m2": 4.16, "asymmetry": 0.07}, "C5": {"Vzz_1e21_V_per_m2": 2.41, "asymmetry": 0.88}, "C6": {"Vzz_1e21_V_per_m2": 2.86, "asymmetry": 0.18}, "C7": {"Vzz_1e21_V_per_m2": -1.77, "asymmetry": 0.53}, "C8": {"Vzz_1e21_V_per_m2": 3.71, "asymmetry": 0.35}, "C9": {"Vzz_1e21_V_per_m2": 1.58, "asymmetry": 0.63}, "C10": {"Vzz_1e21_V_per_m2": -2.86, "asymmetry": 0.11}, "O1": {"Vzz_1e21_V_per_m2": -14.3, "asymmetry": 0.12, "isotope": "17O", "quadrupole_coupling_size_MHz": 8.88, "highest_NQR_line_MHz": 2.66}, "O2": {"Vzz_1e21_V_per_m2": 10.6, "asymmetry": 0.55, "isotope": "17O", "quadrupole_coupling_size_MHz": 6.57, "highest_NQR_line_MHz": 1.87}, "N1": {"Vzz_1e21_V_per_m2": -6.33, "asymmetry": 0.03, "isotope": "14N", "quadrupole_coupling_size_MHz": 3.13, "highest_NQR_line_MHz": 2.37}, "N2": {"Vzz_1e21_V_per_m2": 7.74, "asymmetry": 0.46, "isotope": "14N", "quadrupole_coupling_size_MHz": 3.83, "highest_NQR_line_MHz": 3.31}, "N3": {"Vzz_1e21_V_per_m2": -6.55, "asymmetry": 0.72, "isotope": "14N", "quadrupole_coupling_size_MHz": 3.24, "highest_NQR_line_MHz": 3.01}, "H1": {"Vzz_1e21_V_per_m2": 2.73, "asymmetry": 0.05, "isotope": "2H", "quadrupole_coupling_size_MHz": 0.189, "highest_NQR_line_MHz": 0.144}, "H2": {"Vzz_1e21_V_per_m2": 2.77, "asymmetry": 0.06, "isotope": "2H", "quadrupole_coupling_size_MHz": 0.191, "highest_NQR_line_MHz": 0.146}, "H3": {"Vzz_1e21_V_per_m2": 2.71, "asymmetry": 0.04, "isotope": "2H", "quadrupole_coupling_size_MHz": 0.188, "highest_NQR_line_MHz": 0.142}, "H4": {"Vzz_1e21_V_per_m2": 2.65, "asymmetry": 0.09, "isotope": "2H", "quadrupole_coupling_size_MHz": 0.183, "highest_NQR_line_MHz": 0.141}, "H5": {"Vzz_1e21_V_per_m2": 2.79, "asymmetry": 0.07, "isotope": "2H", "quadrupole_coupling_size_MHz": 0.193, "highest_NQR_line_MHz": 0.148}, "H6": {"Vzz_1e21_V_per_m2": 2.87, "asymmetry": 0.08, "isotope": "2H", "quadrupole_coupling_size_MHz": 0.198, "highest_NQR_line_MHz": 0.153}, "H7": {"Vzz_1e21_V_per_m2": 2.8, "asymmetry": 0.09, "isotope": "2H", "quadrupole_coupling_size_MHz": 0.194, "highest_NQR_line_MHz": 0.149}, "H8": {"Vzz_1e21_V_per_m2": 2.62, "asymmetry": 0.06, "isotope": "2H", "quadrupole_coupling_size_MHz": 0.181, "highest_NQR_line_MHz": 0.139}, "Cl": {"Vzz_1e21_V_per_m2": 10.2, "asymmetry": 0.06, "Vzz_axis": "towards a neighbouring Zn", "isotope": "35Cl", "quadrupole_coupling_size_MHz": 20.2, "highest_NQR_line_MHz": 10.1}}}, "ground_state": {"method": "r²SCAN+rVV10", "program": "dft", "energy_above_hull_meV_per_atom": 219, "magnetic_order": "none"}, "notes_on_the_results": {"notes": ["By Löwdin's projections, Cl's p orbital along the axis of Vzz holds 1.82 electrons, and the two across it 1.94 each on average. These counts move charge from anions to cations, so they compare only between sites with like neighbours, and to about 0.03 electron. In our tests an imbalance of under 0.2 electron followed the gradient poorly.", "Where the asymmetry is near 1, Vzz's sign and axis say little.", "The remaining notes are on the crystal's structure and ground state.", "Its volume ends 6% smaller than in the measured structure from which it began. The calculation leaves out thermal and zero-point expansion."]}, "run_times": {"this_property": ["r²SCAN+rVV10 single point with electric field gradients (50 atoms, 80 k-points): 39 s on 16 vCPUs (Intel Xeon).", "r²SCAN+rVV10 single point (50 atoms, 80 k-points): 36 s on 16 vCPUs (Intel Xeon).", "Together these used 20 vCPU-minutes."]}}